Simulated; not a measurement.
{"formula": "NbV3C2P2", "space_group": "P3m1", "property": "electric field gradients and quadrupole couplings", "method": {"name": "r²SCAN", "program": "dft", "known_error": "In our tests on 74 crystals, 83 quadrupole couplings of various elements lay typically 10% from the measured ones, and within 25% four times in five, though small ones can be far off."}, "notes": ["The gradients are for atoms at rest. Vzz is the tensor's principal value of largest size. A coupling is the size of eQVzz/h, for the isotope's tabulated quadrupole moment Q (Stone, IAEA, INDC(NDS)-0833, 2021). A site's number counts its element's sites in the structure's order."], "values": {"sites": {"Nb": {"Vzz_1e21_V_per_m2": 1.94, "asymmetry": 0.0, "Vzz_axis": "along c", "isotope": "93Nb", "quadrupole_coupling_size_MHz": 15.0, "highest_NQR_line_MHz": 2.5}, "V1": {"Vzz_1e21_V_per_m2": 0.75, "asymmetry": 0.0, "isotope": "51V", "quadrupole_coupling_size_MHz": 0.941, "highest_NQR_line_MHz": 0.202}, "V2": {"Vzz_1e21_V_per_m2": 0.6, "asymmetry": 0.0, "isotope": "51V", "quadrupole_coupling_size_MHz": 0.756, "highest_NQR_line_MHz": 0.162}, "V3": {"Vzz_1e21_V_per_m2": 0.33, "asymmetry": 0.0, "isotope": "51V", "quadrupole_coupling_size_MHz": 0.412, "highest_NQR_line_MHz": 0.088}, "C1": {"Vzz_1e21_V_per_m2": 0.45, "asymmetry": 0.0}, "C2": {"Vzz_1e21_V_per_m2": 0.45, "asymmetry": 0.0}, "P1": {"Vzz_1e21_V_per_m2": -3.06, "asymmetry": 0.0}, "P2": {"Vzz_1e21_V_per_m2": -2.32, "asymmetry": 0.0}}}, "structure": {"cell": {"a": 3.135, "c": 10.988}, "sites": [["Nb", "1a", 0, 0, 0], ["V", "1a", 0, 0, 0.3099], ["V", "1b", "1/3", "2/3", 0.4994], ["V", "1b", "1/3", "2/3", 0.7944], ["C", "1c", "2/3", "1/3", 0.4045], ["C", "1c", "2/3", "1/3", 0.8866], ["P", "1a", 0, 0, 0.6464], ["P", "1b", "1/3", "2/3", 0.1633]], "relaxed_in": "r²SCAN", "starting_structure": "a calculated one from the Open Quantum Materials Database"}, "ground_state": {"method": "r²SCAN", "program": "dft", "energy_above_hull_meV_per_atom": 37, "magnetic_order": "none"}, "notes_on_the_results": {"notes": ["By Löwdin's projections, Nb's d orbitals hold 4.24 electrons, and dxy + dx²−y² − (dxz + dyz)/2 − dz² is +0.08, with z along the axis of Vzz. These counts move charge from anions to cations, so they compare only between sites with like neighbours, and to about 0.03 electron. A positive imbalance makes Vzz more positive, but uneven p orbitals, which aren't counted, often outweigh it.", "At V1, V2, V3, C1, C2, P1 and P2, a coarser mesh of k-points may change the gradient by up to a quarter, or by 0.04 × 10²¹ V/m² where it is small."]}, "run_times": {"this_property": ["r²SCAN single point with electric field gradients (8 atoms, 5,408 k-points): 23 s on 16 vCPUs (AMD EPYC).", "r²SCAN single point with electric field gradients (8 atoms, 2,178 k-points): 52 s on 4 vCPUs (AMD EPYC).", "r²SCAN single point (8 atoms, 1,215 k-points): 27 s on 4 vCPUs (AMD EPYC).", "Together these used 11 vCPU-minutes."]}}